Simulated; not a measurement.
{"formula": "CaAl2As2O7", "space_group": "R32", "property": "Seebeck coefficient against doping and temperature", "of": {"carriers": "holes"}, "method": {"name": "Boltzmann equation at a constant relaxation time, on r²SCAN's bands with spin–orbit coupling", "program": "The DFT code and BoltzTraP2 26.3.1", "known_error": "In our only tests with gaps over 1 eV in r²SCAN, on three oxides and TiCoSb, whose gaps reach 2.2 eV, it fell short of all 14 measured coefficients, typically by a third."}, "notes": ["BoltzTraP2 interpolated the bands from 131 k-points that symmetry leaves distinct, and misses further points near the edges by about 1 meV.", "Each mass is that of one parabolic band with as many holes and the same conductivity or Seebeck coefficient.", "The values without an axis are for grains of all orientations side by side.", "While one sign of carrier conducts, the coefficient depends on how the relaxation time changes with energy, and not on its length. The second set of values has scattering in proportion to the density of states, which in doped crystals missed measurements by more, nearly always falling short, and sometimes had the wrong sign.", "Doping only moves the Fermi level in the static crystal's bands, which is crude at 10²¹ per cm³. Phonon drag and polarons are left out, and whether the crystal can be so doped or so heated isn't calculated.", "The remaining notes are on the crystal's structure and ground state.", "The gap in r²SCAN is typically 20 to 30% too narrow, by our tests."], "caution": "Some of these results are doubtful; see the notes after them.", "structure": {"cell": {"a": 5.112, "c": 22.973}, "sites": [["Ca", "3a", 0, 0, 0], ["Al", "6c", 0, 0, 0.4262], ["As", "6c", 0, 0, 0.2293], ["O", "3b", 0, 0, 0.5], ["O", "18f", 0.0134, 0.3859, 0.9352]], "relaxed_in": "r²SCAN", "starting_structure": "a calculated one from the Open Quantum Materials Database"}, "values": {"net_doping_per_cm3": [1e+18, 1e+19, 1e+20, 1e+21], "seebeck_coefficient_microvolt_per_K": {"300 K": [821, 622, 424, 227], "600 K": [868, 670, 471, 272], "900 K": [889, 691, 492, 292]}, "seebeck_coefficient_with_scattering_by_density_of_states_microvolt_per_K": {"300 K": [814, 616, 420, 245], "600 K": [909, 712, 513, 317], "900 K": [938, 739, 541, 341]}, "seebeck_coefficient_by_axis_microvolt_per_K": {"a": {"300 K": [864, 666, 468, 268], "600 K": [915, 717, 518, 319], "900 K": [932, 733, 535, 334]}, "c": {"300 K": [806, 608, 410, 212], "600 K": [841, 643, 444, 244], "900 K": [855, 656, 458, 257]}}, "conductivity_over_relaxation_time_1e18_per_ohm_m_s": {"300 K": [0.0032, 0.031, 0.31, 3.0], "600 K": [0.0026, 0.026, 0.26, 2.5], "900 K": [0.0024, 0.024, 0.24, 2.4]}, "conductivity_over_relaxation_time_by_axis_1e18_per_ohm_m_s": {"a": {"300 K": [0.0012, 0.012, 0.12, 1.2], "600 K": [0.0014, 0.014, 0.14, 1.4], "900 K": [0.0016, 0.016, 0.16, 1.7]}, "c": {"300 K": [0.0071, 0.071, 0.7, 6.5], "600 K": [0.005, 0.05, 0.49, 4.7], "900 K": [0.0041, 0.041, 0.4, 3.9]}}, "fermi_level_below_the_valence_band_top_eV": {"300 K": [-0.19, -0.13, -0.07, -0.01], "600 K": [-0.43, -0.31, -0.19, -0.06], "900 K": [-0.67, -0.49, -0.31, -0.13]}, "conductivity_mass_in_electron_masses": {"300 K": [8.9, 9.0, 9.0, 9.5], "600 K": [11, 11, 11, 11], "900 K": [12, 12, 12, 12]}, "seebeck_mass_in_electron_masses": {"300 K": [13, 13, 13, 12], "600 K": [9.1, 9.1, 9.1, 8.7], "900 K": [7.1, 7.1, 7.1, 6.9]}, "highest_power_factor_over_relaxation_time_1e10_W_per_m_K2_s": {"300 K": 15, "600 K": 19, "900 K": 21}, "doping_at_that_power_factor_per_cm3": {"300 K": 1e+21, "600 K": 1e+21, "900 K": 1e+21}, "seebeck_coefficient_at_that_power_factor_microvolt_per_K": {"300 K": 227, "600 K": 272, "900 K": 292}, "gap_of_these_bands_eV": 4.69}, "ground_state": {"method": "r²SCAN", "program": "dft", "energy_above_hull_meV_per_atom": 18, "magnetic_order": "none"}, "notes_on_the_results": {"notes": ["The holes are so heavy that they may hop rather than move in bands, which the calculation assumes.", "The bands have a gap of 4.69 eV, against a gap of 4.69 eV without spin–orbit coupling.", "Within 0.3 eV of their top, the valence bands have maxima at Γ (one valley) and at a point near k = (0.31, 0.35, 0.86) (2 valleys, 0.10 eV lower). Here k is in the reciprocal axes of the conventional cell. Valleys with a barrier of under 15 meV between them count as one.", "The highest power factor is sought among the dopings of 10¹⁷ to 10²¹ per cm³ that give the coefficient the carriers' own sign, and leave the Fermi level within 0.5 eV of the gap. At 300, 600 and 900 K it is still rising at one of those limits."]}, "run_times": {"this_property": ["r²SCAN+SOC single point with band energies, 2 runs (12 atoms, 49 k-points): 15 s (bands at 35 k-points) and 42 s (bands at 136 k-points) on 16 vCPUs (Intel Xeon).", "BoltzTraP2, band interpolation and Boltzmann transport (12 atoms, 14 bands, 131 irreducible k-points): 6 s on 4 vCPUs (AMD EPYC).", "BoltzTraP2, band interpolation and search for valleys (12 atoms, 14 bands, 131 irreducible k-points): 3 s on 4 vCPUs (AMD EPYC).", "Together these used 16 vCPU-minutes."]}}